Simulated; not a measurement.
{"material": "amorphous SiO₂/largely crystalline HfO₂ with an oxide layer of 50% Dy and 50% P", "family": "dipole layers between amorphous silica and largely crystalline hafnia", "design": {"dopant": "Dy", "codopant": "P", "share": 50}, "added_cations_1e14_per_cm2": {"Dy": 3.63, "P": 3.63}, "method": "Learned potentials made this structure. NEP89 quenched the two films, and PET-MAD relaxed them, and then, with every mass set to 25 u, melted the middle of the stack at 5000 K, held it at 3200 K for 4.5 ps, cooled it to 1400 K in 9 ps and then to 100 K, and relaxed it. r²SCAN in our DFT code at 500 eV (PAW, Γ point, dipole correction) then relaxed it for up to 12 steps, towards 0.12 eV/Å. Atoms tagged 0 stayed where the potentials put them, and those tagged 2 moved as one body. The undoped stacks' and crystalline oxides' values were calculated beforehand in our DFT code, with the same PAW files. A threshold shift is the vacuum step of a blank, which is the same stack with a layer of HfO₂, less this stack's. The learned potential is poor for open 4f shells, so it melted Y in place of Dy, and only the DFT relaxation tells the two apart. There Dy is trivalent, with its 4f electrons held in the core, so their levels are left out of the gap. In trials with P alone, no chain of bonds joined the silica to the hafnia in 3 of 16 cells. The shift of such a cell is that of two separate faces with the oxide between them, and not of a bonded gate stack.", "check_against_measurements": "This method missed its check: for six elements, differences between mean shifts were 0.32 V off, where 0.25 was allowed and predicting no change gives 0.44. That supports a large change's direction, and not its size. The other quantities are unchecked. Measured with Dy alone, in other stacks: about −0.25 V from a 1 nm cap, of which an unknown share reached the interface (Van Elshocht et al., Journal of Vacuum Science and Technology B 27, 209, 2009). No measured shift was compared for P.", "limits": "There is no silicon channel, gate metal or fixed charge, and the layer was put at the interface by hand. The potentials have no explicit long-range electrostatics. PET-MAD's energies favour large dipoles more than r²SCAN's do, so it probably exaggerates differences between layers. The slab's free faces can set its gap. The melt's height is fixed by an assumed volume for each oxide, which the added thickness mostly repeats.", "note": "This is one small glass. Its step scatters from glass to glass by 0.6 to 1.2 V, depending on the layer, so only the mean of many is a prediction. A state's shares are as our DFT code divides it among the atoms, and another division would give other shares.", "caution": "Some of these results are doubtful; see the notes after them.", "zero_of_the_shifts": "The blank only adds HfO₂ to HfO₂, which should shift nothing, yet its vacuum step lies 0.26 ± 0.05 V from that of the stack with no layer, for an unknown cause. So the zero of these shifts is unsure by about that much, and those from the blank were mostly more negative than the measured ones. This layer's mean shift is negative from the blank and positive from the stack with no layer, so the calculation doesn't show which way it moves a threshold.", "threshold_shift_of_all_cells_V": {"mean": -0.204, "standard_error": 0.08, "cells": 128, "mean_from_the_stack_with_no_layer": 0.061}, "r2SCAN": {"vacuum_step_hafnia_less_silica_eV": 0.551, "slab_gap_eV": 3.593, "highest_filled_state_shares": {"O": 0.96, "Si": 0.0, "Hf": 0.04, "P": 0.0, "Dy": 0.0}, "lowest_empty_state_shares": {"O": 0.66, "Si": 0.19, "Hf": 0.02, "P": 0.01, "Dy": 0.12}, "threshold_shift_V": -1.318, "largest_force_left_eV_per_angstrom": 0.095, "dopants": {"Dy": {"effective_coordination_number": 5.19, "oxygen_bond_angstrom": 2.261, "share_of_its_oxygens_on_Si": 0.47, "share_of_its_oxygens_on_Hf": 0.42}, "P": {"effective_coordination_number": 3.97, "oxygen_bond_angstrom": 1.542, "share_of_its_oxygens_on_Si": 0.06, "share_of_its_oxygens_on_Hf": 0.56}}, "Si_O_Si_bridges": 43, "oxygens_on_one_Si": 11, "O_O_bonds": 0}, "structure_from_the_learned_potentials": {"cell_angstrom": [10.5, 10.5, 30.0], "elements": "O Si Si O O Si Si O O Si O O O O O O Si Si O O O O O Si O O O O O Si O O Si Si Si O O O O O Si O Si O O Si O Si O O O O O O Si Si Si O Si O Si O O O O O Si Si Si O O O O O Hf O O O O O Hf O Hf O Hf O O O O Hf O O O O O Hf O Hf Hf O Hf O O Hf Hf O O O O Hf O O Hf O O Hf Hf O Hf Hf O Hf Hf O O O Hf O O O O Hf O Hf O O Hf Hf O O O O O O O O O P O O O P O Dy O P Dy P Dy O O O O Dy O O O O", "tags": "100010010110110111110011000011111010011100101100100110011100101100100111222212212121221211222221122221211212112212211212111111212112211222111111111111111111111111111111", "positions_angstrom": [[5.301, 2.878, 12.188], [0.858, 0.258, 6.718], [0.683, 7.931, 6.37], [0.767, 7.976, 8.0], [7.917, 10.262, 11.412], [5.648, 7.048, 6.624], [1.409, 3.101, 6.783], [4.928, 6.856, 14.079], [6.904, 7.275, 5.572], [5.394, 1.841, 10.883], [2.024, 8.883, 10.225], [8.52, 2.298, 8.245], [5.258, 0.345, 11.465], [6.141, 8.72, 12.555], [2.857, 6.079, 8.09], [10.261, 0.807, 11.999], [1.549, 3.58, 13.908], [6.416, 9.697, 11.273], [10.086, 5.932, 11.435], [1.361, 7.558, 12.74], [10.346, 3.455, 6.525], [1.143, 9.414, 5.836], [0.552, 10.157, 18.956], [9.475, 9.905, 11.502], [4.306, 6.373, 5.969], [8.108, 4.556, 7.024], [7.948, 8.412, 7.657], [8.141, 2.042, 5.772], [9.596, 8.776, 12.611], [7.938, 2.855, 9.642], [9.163, 3.639, 10.402], [0.514, 5.168, 9.12], [1.104, 6.109, 11.976], [8.178, 8.204, 6.036], [4.761, 8.305, 13.386], [1.36, 10.481, 8.241], [1.685, 6.778, 5.842], [4.218, 2.104, 9.775], [6.335, 9.251, 9.688], [10.132, 10.324, 14.999], [8.206, 0.493, 6.326], [6.148, 6.028, 7.773], [1.363, 1.078, 12.072], [6.993, 0.261, 7.421], [1.992, 2.069, 13.241], [2.294, 8.68, 11.806], [1.627, 2.932, 8.37], [8.802, 3.104, 6.849], [10.07, 9.486, 10.014], [5.395, 8.51, 7.354], [6.852, 3.969, 9.275], [1.822, 1.732, 10.674], [2.088, 6.399, 10.722], [9.749, 0.4, 6.84], [2.838, 5.842, 6.496], [2.66, 2.665, 9.654], [9.678, 5.169, 10.055], [4.08, 9.299, 14.502], [6.639, 9.308, 8.089], [1.596, 1.596, 6.15], [0.272, 10.226, 16.541], [2.412, 4.269, 6.21], [3.777, 8.208, 12.076], [6.943, 1.851, 10.39], [9.667, 7.594, 5.847], [8.064, 9.692, 5.331], [2.101, 5.471, 9.394], [0.899, 9.18, 9.091], [7.376, 5.182, 8.341], [8.494, 5.944, 9.258], [2.014, 10.14, 12.486], [2.887, 4.209, 10.043], [4.661, 6.631, 22.858], [4.331, 8.38, 24.668], [3.183, 10.131, 24.243], [7.14, 4.881, 24.622], [6.502, 3.399, 18.666], [9.584, 8.384, 24.666], [7.183, 10.134, 22.663], [6.221, 6.606, 19.233], [0.519, 1.381, 23.136], [9.011, 6.535, 18.924], [5.776, 4.88, 23.144], [1.072, 6.735, 18.831], [3.186, 3.13, 24.24], [1.888, 4.886, 24.619], [5.978, 4.493, 20.951], [7.189, 6.625, 22.661], [5.134, 1.935, 14.565], [7.297, 2.963, 20.515], [4.659, 3.131, 22.85], [4.657, 10.133, 22.858], [9.91, 6.634, 22.853], [1.886, 1.381, 24.609], [9.583, 4.886, 24.669], [7.117, 10.184, 20.513], [2.832, 3.95, 14.815], [8.439, 6.631, 24.246], [5.774, 1.383, 23.147], [9.581, 1.377, 24.664], [8.437, 3.132, 24.251], [5.87, 8.675, 20.952], [1.933, 3.135, 22.656], [10.227, 1.585, 19.297], [4.059, 5.526, 15.286], [7.189, 3.131, 22.664], [0.675, 1.165, 20.983], [9.909, 3.135, 22.86], [3.565, 3.595, 19.206], [2.022, 10.124, 20.427], [9.903, 10.131, 22.848], [7.142, 8.38, 24.614], [7.328, 7.546, 17.935], [1.933, 10.128, 22.655], [1.938, 6.63, 22.656], [5.14, 4.871, 19.19], [10.338, 5.03, 19.065], [4.328, 1.385, 24.668], [3.566, 8.684, 16.6], [3.185, 6.63, 24.244], [7.859, 6.16, 16.57], [2.006, 6.745, 20.638], [4.61, 8.058, 19.529], [3.72, 6.252, 19.749], [0.724, 5.161, 20.898], [8.462, 1.143, 20.089], [0.524, 4.885, 23.141], [3.097, 9.056, 18.531], [1.89, 8.383, 24.613], [7.09, 1.238, 16.682], [3.178, 8.493, 20.947], [8.437, 10.13, 24.245], [7.14, 1.385, 24.623], [10.21, 8.26, 18.994], [5.196, 7.915, 17.471], [4.33, 4.877, 24.663], [0.523, 8.384, 23.138], [5.772, 8.382, 23.144], [4.931, 4.929, 16.976], [6.085, 1.397, 20.993], [9.18, 3.476, 19.648], [10.258, 8.692, 16.928], [8.277, 8.903, 19.267], [3.075, 2.229, 17.15], [1.212, 3.014, 18.721], [1.903, 10.118, 16.229], [7.379, 2.385, 13.643], [9.029, 5.284, 16.011], [9.573, 6.051, 14.807], [10.146, 4.992, 17.006], [7.202, 9.271, 16.672], [5.938, 2.866, 13.634], [2.876, 1.224, 19.454], [9.116, 1.838, 15.081], [0.628, 8.389, 20.874], [6.341, 10.457, 17.137], [10.249, 8.146, 14.451], [2.707, 2.498, 18.615], [3.298, 1.099, 15.258], [6.119, 10.347, 18.669], [5.754, 4.236, 14.313], [8.328, 3.904, 15.782], [1.475, 4.806, 12.829], [6.314, 3.322, 16.512], [10.124, 1.118, 17.147], [0.183, 3.168, 14.588], [4.896, 0.013, 16.569], [2.866, 6.942, 15.96]]}, "structure_after_r2SCAN": {"cell_angstrom": [10.5, 10.5, 30.0], "elements": "O Si Si O O Si Si O O Si O O O O O O Si Si O O O O O Si O O O O O Si O O Si Si Si O O O O O Si O Si O O Si O Si O O O O O O Si Si Si O Si O Si O O O O O Si Si Si O O O O O Hf O O O O O Hf O Hf O Hf O O O O Hf O O O O O Hf O Hf Hf O Hf O O Hf Hf O O O O Hf O O Hf O O Hf Hf O Hf Hf O Hf Hf O O O Hf O O O O Hf O Hf O O Hf Hf O O O O O O O O O P O O O P O Dy O P Dy P Dy O O O O Dy O O O O", "tags": "100010010110110111110011000011111010011100101100100110011100101100100111222212212121221211222221122221211212112212211212111111212112211222111111111111111111111111111111", "positions_angstrom": [[5.383, 2.96, 11.935], [0.858, 0.258, 6.718], [0.683, 7.931, 6.37], [0.767, 7.976, 8.0], [7.978, 10.38, 11.392], [5.648, 7.048, 6.624], [1.409, 3.101, 6.783], [5.129, 6.82, 13.845], [6.904, 7.275, 5.572], [5.401, 1.831, 10.732], [2.017, 8.848, 10.196], [8.52, 2.298, 8.245], [5.283, 0.37, 11.412], [6.262, 8.718, 12.411], [2.857, 6.079, 8.09], [10.357, 0.812, 12.024], [1.748, 3.549, 13.776], [6.496, 9.776, 11.221], [10.114, 5.93, 11.413], [1.424, 7.532, 12.722], [10.346, 3.455, 6.525], [1.143, 9.414, 5.836], [0.962, 10.124, 18.366], [9.52, 9.956, 11.465], [4.306, 6.373, 5.969], [8.108, 4.556, 7.024], [7.948, 8.412, 7.657], [8.141, 2.042, 5.772], [9.625, 8.777, 12.5], [7.941, 2.852, 9.634], [9.157, 3.632, 10.402], [0.524, 5.137, 9.114], [1.134, 6.08, 11.961], [8.178, 8.204, 6.036], [4.886, 8.248, 13.171], [1.36, 10.481, 8.241], [1.685, 6.778, 5.842], [4.218, 2.056, 9.631], [6.383, 9.275, 9.67], [10.501, 10.29, 14.809], [8.206, 0.493, 6.326], [6.148, 6.028, 7.773], [1.477, 1.033, 12.036], [6.993, 0.261, 7.421], [2.212, 2.027, 13.129], [2.356, 8.617, 11.759], [1.627, 2.932, 8.37], [8.802, 3.104, 6.849], [10.069, 9.555, 9.963], [5.395, 8.51, 7.354], [6.852, 3.969, 9.275], [1.856, 1.693, 10.617], [2.098, 6.396, 10.689], [9.749, 0.4, 6.84], [2.838, 5.842, 6.496], [2.677, 2.648, 9.616], [9.687, 5.157, 10.056], [4.22, 9.28, 14.239], [6.639, 9.308, 8.089], [1.596, 1.596, 6.15], [0.652, 10.214, 16.407], [2.412, 4.269, 6.21], [3.857, 8.133, 11.902], [6.926, 1.763, 10.198], [9.667, 7.594, 5.847], [8.064, 9.692, 5.331], [2.11, 5.449, 9.391], [0.899, 9.18, 9.091], [7.376, 5.182, 8.341], [8.507, 5.933, 9.248], [2.135, 10.098, 12.41], [2.926, 4.189, 10.009], [5.155, 6.597, 22.413], [4.824, 8.347, 24.224], [3.676, 10.097, 23.798], [7.633, 4.847, 24.178], [6.913, 3.325, 18.273], [10.078, 8.35, 24.221], [7.676, 10.1, 22.218], [6.643, 6.561, 18.834], [1.012, 1.347, 22.692], [9.42, 6.476, 18.518], [6.269, 4.846, 22.7], [1.482, 6.701, 18.396], [3.679, 3.097, 23.796], [2.381, 4.852, 24.174], [6.499, 4.483, 20.547], [7.682, 6.591, 22.216], [5.443, 1.918, 14.247], [7.769, 2.924, 20.103], [5.152, 3.097, 22.405], [5.15, 10.1, 22.414], [10.403, 6.601, 22.408], [2.38, 1.347, 24.164], [10.077, 4.852, 24.225], [7.572, 10.178, 20.091], [3.045, 3.961, 14.628], [8.932, 6.598, 23.801], [6.267, 1.349, 22.703], [10.075, 1.343, 24.22], [8.93, 3.098, 23.806], [6.346, 8.651, 20.52], [2.427, 3.101, 22.212], [10.664, 1.608, 18.885], [4.312, 5.492, 15.078], [7.682, 3.098, 22.22], [1.162, 1.078, 20.504], [10.403, 3.101, 22.416], [4.024, 3.534, 18.926], [2.496, 10.06, 19.979], [10.396, 10.097, 22.403], [7.636, 8.347, 24.17], [7.737, 7.511, 17.554], [2.427, 10.094, 22.211], [2.431, 6.597, 22.212], [5.586, 4.819, 18.839], [10.771, 5.004, 18.61], [4.821, 1.352, 24.224], [3.9, 8.66, 16.322], [3.679, 6.596, 23.799], [8.305, 6.242, 16.105], [2.435, 6.699, 20.205], [5.05, 7.994, 19.187], [4.149, 6.19, 19.359], [1.177, 5.111, 20.443], [8.949, 1.109, 19.74], [1.018, 4.851, 22.697], [3.476, 9.019, 18.243], [2.383, 8.349, 24.168], [7.498, 1.148, 16.178], [3.636, 8.428, 20.59], [8.93, 10.097, 23.8], [7.633, 1.352, 24.179], [10.598, 8.198, 18.625], [5.581, 7.921, 17.119], [4.823, 4.843, 24.219], [1.016, 8.351, 22.693], [6.265, 8.348, 22.7], [5.307, 4.927, 16.682], [6.538, 1.37, 20.546], [9.642, 3.448, 19.221], [10.585, 8.619, 16.598], [8.688, 8.853, 18.866], [3.761, 2.257, 16.784], [1.73, 2.936, 18.217], [2.274, 10.146, 16.02], [7.604, 2.472, 13.197], [9.332, 5.17, 15.59], [9.904, 5.844, 14.344], [10.454, 4.885, 16.585], [7.616, 9.187, 16.204], [6.168, 2.912, 13.316], [3.366, 1.141, 18.995], [9.358, 1.703, 14.772], [1.091, 8.4, 20.416], [6.762, 10.379, 16.684], [10.214, 8.106, 14.368], [3.232, 2.455, 18.224], [3.618, 1.011, 14.924], [6.614, 10.343, 18.216], [5.963, 4.249, 14.036], [8.505, 3.86, 15.469], [1.605, 4.722, 12.652], [6.491, 3.163, 16.173], [10.399, 1.15, 16.829], [0.388, 3.11, 14.425], [5.312, -0.06, 16.157], [3.166, 6.909, 15.782]]}, "notes_on_the_results": {"known_limit": "Where our DFT code holds a lanthanide's 4f shell in the core, it uses pslibrary's PAW files with an added f projector. That projector was set by agreement with VASP, so a repeat in VASP isn't wholly independent. "}, "run_times": ["melt and quench of 2 cells with the learned potential PET-MAD, 64 runs (168 atoms): 2,572 to 6,268 s each on 4 vCPUs (AMD EPYC, Intel Xeon).", "r²SCAN relaxation in our DFT code, 128 runs (168 atoms): 143 to 1,090 s each on 16 vCPUs (AMD EPYC, Intel Xeon).", "HSE06 single point in our DFT code, 4 runs (168 atoms): 658 to 1,428 s each on 16 vCPUs (AMD EPYC, Intel Xeon)."]}